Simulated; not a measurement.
{"formula": "Rb3TaS4", "space_group": "Pnma", "property": "orbital make-up of the electronic states", "method": {"name": "r²SCAN+rVV10, with Löwdin's projections of the states", "program": "our DFT code", "known_error": "In our tests on 61 crystals, our DFT code and VASP agreed within 0.05 eV on a centre and 1 point on a share nine times in ten, but another choice of orbitals often changes a share by 10 to 60% of itself, and typically moves a centre by 0.1 eV, or by 0.3 for an early metal's d and 0.7 for a metal's p."}, "notes": ["Our DFT code projects the states on free atoms' orbitals, made orthogonal by Löwdin's method, and our own script averages over energy, so counts and shares are approximate.", "A shell's centre is the mean energy of the middle 80% of its filled states, over all its element's atoms, and its marks are the means around their 10% and 90% points. Its count includes its share of the bonds, so a formally empty shell has one too.", "Energies are from the valence-band top, and states are counted down to −17 eV. A shell may have gaps between its marks, so its centre is a mean and needn't be a level. Weight in a distant band can pull a mark far out, and the centre too.", "The shares of the highest filled and the lowest empty state are means over any states that are degenerate with them. Those within 0.3 eV can differ, since a flatter band nearby can outweigh that state.", "The rest of the states lies in shells that aren't named, such as most elements' outer s, or in no orbital, as between the atoms. Most metals' empty p shells aren't projected on, so their neighbours' counts and shares take in part of that weight.", "These states are calculated without spin–orbit coupling, which would split Rb 4p and Ta 5d.", "The remaining notes are on the crystal's structure and ground state.", "The gap in r²SCAN+rVV10 is typically 20 to 30% too narrow, by our tests."], "structure": {"cell": {"a": 9.559, "b": 10.975, "c": 9.601}, "sites": [["Rb", "4c", 0.1422, 0.25, 0.0853], ["Rb", "8d", 0.0509, 0.5419, 0.29], ["Ta", "4c", 0.2179, 0.25, 0.5159], ["S", "4c", -0.0015, 0.25, 0.4226], ["S", "4c", 0.1999, 0.25, 0.7516], ["S", "8d", 0.1672, 0.5786, 0.9494]], "relaxed_in": "r²SCAN+rVV10", "starting_structure": "a calculated one from the Materials Project"}, "values": {"filled_shells": {"Rb 4p": {"electrons_per_atom": 6.0, "centre_eV": -9.91, "lower_mark_eV": -10.4, "upper_mark_eV": -9.6}, "Ta 5d": {"electrons_per_atom": 3.7, "centre_eV": null, "lower_mark_eV": null, "upper_mark_eV": -1.7}, "S 3p": {"electrons_per_atom": 4.9, "centre_eV": -1.34, "lower_mark_eV": -2.5, "upper_mark_eV": -0.2}}, "shares_within_0.3_eV_of_the_valence_band_top_percent": {"S 3p": 97, "the rest": 2}, "shares_within_0.3_eV_of_the_conduction_band_bottom_percent": {"Ta 5d": 59, "S 3p": 23, "the rest": 18}, "shares_of_the_highest_filled_state_percent": {"S 3p": 98, "the rest": 1}, "shares_of_the_lowest_empty_state_percent": {"Ta 5d": 61, "S 3p": 18, "the rest": 21}}, "ground_state": {"method": "r²SCAN+rVV10", "program": "our DFT code", "energy_above_hull_meV_per_atom": 0, "magnetic_order": "none"}, "notes_on_the_results": {"notes": ["Part of Ta 5d lies far down, among the s bands, which pull its lower mark down to −8.2 eV, and can pull its centre too, which comes out at −2.34 eV, so neither is given as a value.", "The highest energy at which Rb 4p holds most of the states is −9.53 eV, and the next band begins 6.60 eV above that."]}, "run_times": {"this_property": ["Our DFT code, r²SCAN+rVV10 single point with density of states (32 atoms, 3×3×3 k-mesh, 180-point k-mesh for the density of states): 83 s on 16 vCPUs (AMD EPYC)."]}}